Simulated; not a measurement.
{"formula": "KU2Se6", "space_group": "Immm", "property": "surface energy and work function", "of": {"face": "(0 1 1)", "termination": "half a plane of K, with Se at 0.81 Å beneath it as cut"}, "method": {"name": "r²SCAN+rVV10 on a slab", "program": "dft", "known_error": "In our r²SCAN tests on four faces of Fe and Ni, work functions were 0.25 to 1.0 eV too low, and Fe's mean surface energy matched measurement; other magnets' are untested."}, "notes": ["The slab was started in the crystal's magnetic order, and no other was tried at the face.", "Its f electrons can settle in other orbitals than the crystal's, which isn't checked directly. In our tests that moved a metal's surface energy by about 0.1 J/m², and made an oxide's far too high.", "The surface stress is rough: in our test on one face of a metal, it went from 0.8 to 1.9 N/m with the mesh and the thickness.", "The moments are sizes, for each element's outermost atoms, however deep those lie. Each is within a sphere whose radius is about 0.4 of its atom's shortest bond, so a change in that bond at the face changes the value by that alone.", "The cut leaves half of one plane on each side, and a face that ends in a whole plane can have very different values.", "The cut breaks 8.7 K–Se (3.34 Å), 4.4 Se–Se (2.81 Å) and 4.4 U–Se (2.96 Å) bonds per nm², for the two new faces together.", "The slab is bare and stoichiometric. A learned potential (PET-OMat) chose its cut and starting positions, from which r²SCAN+rVV10 relaxed it. A reconstruction may have been missed, and no other thickness was tried.", "The values leave out spin–orbit coupling.", "The remaining notes are on the crystal's structure and ground state.", "A partly filled 5f shell has several states in r²SCAN, and a calculation can end in one that is up to 0.1 eV per atom above the lowest, with another gap and another ranking of the magnetic orders.", "The ground state's moments on uranium are the spins alone, without the orbital moments that spin–orbit coupling brings. The real moments on uranium, and their order, may be quite different, or they may vanish.", "r²SCAN puts the filled 5f levels of uranium too high and the empty ones too low, which can close a gap, and then makes its magnetic order unreliable.", "r²SCAN+rVV10 can give a metal moments that are too large, or that the real one lacks, and can choose the wrong order."], "caution": "Some of these results are doubtful; see the notes after them.", "values": {"surface_energy_J_per_m2": 0.5, "work_function_eV": 5.03, "tensile_surface_stress_averaged_over_directions_N_per_m": 0.8, "outer_atoms_move_out_from_slab_middle_A": {"K": -0.64}, "moment_within_spheres_of_topmost_atoms_μB": {"U": 1.75}, "their_moment_within_spheres_in_the_crystal_μB": {"U": 2.01}}, "structure": {"cell": {"a": 4.084, "b": 5.503, "c": 21.711}, "sites": [["K", "2a", 0, 0, 0], ["U", "4j", 0.5, 0, 0.3218], ["Se", "4i", 0, 0, 0.228], ["Se", "8l", 0, 0.2447, 0.3967]], "relaxed_in": "r²SCAN+rVV10", "starting_structure": "a measured one from the Crystallography Open Database", "slab": {"atoms": 36, "thickness_A": 10.7, "surface_cell": {"a": 8.17, "b": 11.38, "gamma": 79.7}}}, "ground_state": {"method": "r²SCAN+rVV10", "program": "dft", "energy_above_hull_meV_per_atom": 0, "magnetic_order": "ferromagnetic", "kind_of_order_is_decided_in_this_method": false}, "notes_on_the_results": {"notes": ["The final run leaves forces of up to 0.50 eV/Å, so the slab isn't fully relaxed.", "Another cut of this face gives 0.55 J/m².", "The remaining notes are on the crystal's structure and ground state.", "The magnetic order is undecided, since the lowest states are too close to rank with confidence.", "Spin–orbit coupling takes the ground state's density of states at the Fermi level from 0.12 to 0.16 per eV per atom."]}, "run_times": {"this_property": ["The learned potential PET-OMat, first guess at the structure, which DFT may not use (9 atoms): 12 s on 4 vCPUs (AMD EPYC).", "The learned potential PET-OMat, screening and relaxations of candidate slabs, 3 runs (at most 96 atoms): from 31 s (1 face) to 4.4 min (14 faces) on 16 vCPUs, summing to 6.0 min.", "r²SCAN+rVV10 relaxation in a fixed cell, 4 runs (spin-polarised, cell with vacuum): from 1.8 min (18 atoms, 36 k-points, 4 steps) to 12 min (36 atoms, 20 k-points, 13 steps) on 16 vCPUs (AMD EPYC), summing to 27 min.", "r²SCAN+rVV10 single point, 8 runs (spin-polarised): from 2.5 min (18 atoms, 64 k-points, cell with vacuum) to 7.1 min (36 atoms, 35 k-points, cell with vacuum) on 16 vCPUs (AMD EPYC), summing to 32 min.", "Together these used 17 vCPU-hours.", "These runs were for 4 cuts of its faces together."]}}